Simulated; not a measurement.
{"formula": "Na3Tl3HgCl8", "space_group": "R-3m", "property": "orbital make-up of the electronic states", "method": {"name": "r²SCAN+rVV10, with Löwdin's projections of the states", "program": "our DFT code", "known_error": "In our tests on 61 crystals, our DFT code and VASP agreed within 0.05 eV on a centre and 1 point on a share nine times in ten, but another choice of orbitals often changes a share by 10 to 60% of itself, and typically moves a centre by 0.1 eV, or by 0.3 for an early metal's d and 0.7 for a metal's p."}, "notes": ["Our DFT code projects the states on free atoms' orbitals, made orthogonal by Löwdin's method, and our own script averages over energy, so counts and shares are approximate.", "A shell's centre is the mean energy of the middle 80% of its filled states, over all its element's atoms, and its marks are the means around their 10% and 90% points. Its count includes its share of the bonds, so a formally empty shell has one too.", "Energies are from the valence-band top, and states are counted down to −17 eV. A shell may have gaps between its marks, so its centre is a mean and needn't be a level. Weight in a distant band can pull a mark far out, and the centre too.", "The shares of the highest filled and the lowest empty state are means over any states that are degenerate with them. Those within 0.3 eV can differ, since a flatter band nearby can outweigh that state.", "These states are calculated without spin–orbit coupling, which would split Hg 5d and Tl 6p.", "The remaining notes are on the crystal's structure and ground state.", "Without spin–orbit coupling, the gap in r²SCAN+rVV10 of a halide of Tl or Pb is typically about 10% too narrow."], "caution": "Some of these results are doubtful; see the notes after them.", "values": {"filled_shells": {"Tl 6s": {"electrons_per_atom": 1.9, "centre_eV": -3.11, "lower_mark_eV": -4.7, "upper_mark_eV": -0.3}, "Tl 6p": {"electrons_per_atom": 0.8, "centre_eV": null, "lower_mark_eV": null, "upper_mark_eV": -1.6}, "Hg 5d": {"electrons_per_atom": 10.0, "centre_eV": -5.42, "lower_mark_eV": -5.6, "upper_mark_eV": -3.7}, "Cl 3p": {"electrons_per_atom": 5.6, "centre_eV": -1.8, "lower_mark_eV": -3.4, "upper_mark_eV": -0.6}}, "shares_within_0.3_eV_of_the_valence_band_top_percent": {"Cl 3p": 71, "Tl 6s": 27, "the rest": 2}, "shares_within_0.3_eV_of_the_conduction_band_bottom_percent": {"Cl 3p": 34, "Tl 6p": 1, "the rest": 65}, "shares_of_the_highest_filled_state_percent": {"Cl 3p": 74, "Tl 6s": 25, "the rest": 1}, "shares_of_the_lowest_empty_state_percent": {"Cl 3p": 32, "Tl 6s": 1, "the rest": 67}}, "structure": {"cell": {"a": 8.053, "c": 22.14}, "sites": [["Na", "9d", 0.5, 0, 0.5], ["Tl", "9e", 0.5, 0, 0], ["Hg", "3b", 0, 0, 0.5], ["Cl", "6c", 0, 0, 0.2361], ["Cl", "18h", 0.1612, 0.8388, 0.5677]], "relaxed_in": "r²SCAN+rVV10", "starting_structure": "a calculated one from the Alexandria database"}, "ground_state": {"method": "r²SCAN+rVV10", "program": "our DFT code", "energy_above_hull_meV_per_atom": 43, "magnetic_order": "none"}, "notes_on_the_results": {"notes": ["Part of Tl 6p lies far down, among the s bands, which pull its lower mark down to −14.1 eV, and can pull its centre too, which comes out at −4.65 eV, so neither is given as a value.", "The rest of the states lies in shells that aren't named, such as most elements' outer s, or in no orbital, as between the atoms. At the conduction-band bottom it is so large that the named shells are a poor description. Most metals' empty p shells aren't projected on, so their neighbours' counts and shares take in part of that weight."]}, "run_times": {"this_property": ["Our DFT code, r²SCAN+rVV10 single point with density of states (15 atoms, 4×4×4 k-mesh, 9×9×9 k-mesh for the density of states): 36 s on 16 vCPUs (Intel Xeon)."]}}